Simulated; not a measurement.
{"formula": "MnInMoF6", "space_group": "P-31c", "property": "electronic permittivity and Born charges", "method": {"name": "HSE06 perturbation theory, with the ions held, on the structure from r²SCAN+U (U = 1.7 eV on Mn and 2.7 eV on Mo), in its magnetic order", "program": "dft", "known_error": "In our tests of HSE06 on 15 magnetic insulators, beside four in which it gave no value or didn't finish, the electronic permittivity was typically 6% from the measured one, and no crystal's mean error was much over 10%, except in two compounds of Eu, whose values were 20 and 51% too high, but no tested crystal had a moment on a 4d or 5d metal."}, "notes": ["The indices and the reflectance, at normal incidence, hold well below the gap and above the vibrations, and the polarisability is by Clausius and Mossotti's relation. A single permittivity is a mean over directions, and the single index and the reflectance follow from the mean electronic permittivity. The principal indices are listed lowest first, and the birefringence is their spread.", "Tensors have x along a and y in the plane of a and b, and a Born tensor is that of the atom at its site's listed position, with a row for each direction of the field.", "The structure's stability wasn't tested in HSE06.", "The remaining notes are on the crystal's structure and ground state.", "The gap in r²SCAN+U may be too narrow, but a U on Mo or W can also open a gap in a crystal that is really a metal.", "r²SCAN+U can choose the wrong magnetic order, or give one to a crystal that really has none."], "caution": "The crystal's structure or ground state is in some doubt; see the notes after the results.", "values": {"electronic_permittivity": 2.55, "refractive_index": 1.6, "principal_refractive_indices": [1.582, 1.604, 1.604], "birefringence": 0.021, "reflectance_below_the_gap": 0.053, "electronic_polarisability_Å3_per_formula_unit": 13.0, "electronic_permittivity_tensor": [[2.57, 0, 0], [0, 2.57, 0], [0, 0, 2.5]], "born_charges_e": [{"site": "Mn", "mean": 2.38, "tensor": [[2.65, 0, 0], [0, 2.65, 0], [0, 0, 1.83]]}, {"site": "In", "mean": 1.74, "tensor": [[1.52, -0.06, 0], [0.06, 1.52, 0], [0, 0, 2.18]]}, {"site": "Mo", "mean": 3.23, "tensor": [[3.48, 0, 0], [0, 3.48, 0], [0, 0, 2.72]]}, {"site": "F", "mean": -1.22, "tensor": [[-1.2, -0.25, 0.08], [-0.27, -1.35, -0.62], [0.06, -0.64, -1.12]]}]}, "structure": {"cell": {"a": 5.67, "c": 11.472}, "sites": [["Mn", "2c", "1/3", "2/3", 0.25], ["In", "2b", 0, 0, 0], ["Mo", "2d", "2/3", "1/3", 0.25], ["F", "12i", 0.0079, 0.3717, 0.6551]], "relaxed_in": "r²SCAN+U (U = 1.7 eV on Mn and 2.7 eV on Mo)", "starting_structure": "a calculated one from the Alexandria database"}, "ground_state": {"method": "r²SCAN+U", "program": "dft", "energy_above_hull_meV_per_atom": 65, "magnetic_order": "ferromagnetic", "kind_of_order_is_decided_in_this_method": false}, "notes_on_the_results": {"notes": ["The remaining notes are on the crystal's structure and ground state.", "The lowest calculated mixture of competing phases rests on the fitted energy of Mo, with which that metal's compounds are usually off by 0.1 eV for each of its atoms, and seldom by over 0.3. Alloys and other metal-rich compounds of Mo are left out in r²SCAN+U, and one of them might lower the mixture.", "The magnetic order is undecided, since the lowest states are too close to rank with confidence.", "The gap depends on the order: in r²SCAN+U and on the same k-points, another state, with opposed spins and no net moment, has a gap that is 0.28 eV wider."]}, "run_times": {"this_property": ["HSE06 single point (18 atoms, 12 k-points, spin-polarised): 28 s on 16 vCPUs (Intel Xeon).", "HSE06 DFPT permittivity and Born charges with their ground state (18 atoms, 12 k-points, further k-points of its own for the field's response, spin-polarised): 3.0 min on 32 vCPUs (Intel Xeon).", "Together these used 1.8 vCPU-hours."]}}